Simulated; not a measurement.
{"formula": "Ni2P2O7", "space_group": "P2_1/c", "property": "infrared spectrum", "method": {"name": "r²SCAN+U (U = 2.4 eV on Ni), from the harmonic vibrations at Γ and the Born charges, with those charges from Berry phases, and with the electronic permittivity in HSE06", "program": "dft", "known_error": "In our tests of r²SCAN on 200 measured infrared and Raman lines of 41 crystals, half of the frequencies were within 1.6% and nine in ten within 7%, soft ones worst, but no intensity was compared with a measurement; none of those tests was on a magnet."}, "notes": ["In our tests HSE06's electronic permittivity was 5% below the measured one in MnO, and 7 to 25% below PBEsol+U's in four oxides.", "By symmetry, the optical modes are 33Ag + 33Bg, seen in Raman spectra alone; and 32Au + 31Bu, seen in infrared spectra alone.", "Only a few kinds of bond are examined in naming a mode's motion, so it may also stretch others.", "The magnetic order has less symmetry than the atoms, and the modes are averaged over its domains, so any splitting that it causes is left out.", "The lines are at their harmonic, transverse frequencies. Stability away from Γ wasn't calculated. Intensities are areas, averaged over directions and for a mole of the formula as it's written. A relative one has the largest as 100, and is null where symmetry forbids the line. Brackets give the direction of the field that is absorbed. Only the main shares of the kinetic energy are given.", "The remaining notes are on the crystal's structure and ground state.", "In our tests on oxides of divalent Mn or Ni, the gap in r²SCAN with a U was mostly too narrow, by up to 1.8 eV.", "r²SCAN+U can choose the wrong magnetic order, or give one to a crystal that really has none."], "caution": "The crystal's structure or ground state is in some doubt; see the notes after the results.", "structure": {"cell": {"a": 6.947, "b": 8.281, "c": 8.991, "beta": 113.72}, "sites": [["Ni", "4e", 0.1937, 0.0589, 0.322], ["Ni", "4e", 0.2696, 0.0744, 0.8911], ["P", "4e", 0.0297, 0.7251, 0.9659], ["P", "4e", 0.4395, 0.7294, 0.2563], ["O", "4e", 0.0243, 0.0883, 0.6581], ["O", "4e", 0.0523, 0.6116, 0.396], ["O", "4e", 0.1217, 0.2357, 0.4495], ["O", "4e", 0.2499, 0.6666, 0.0956], ["O", "4e", 0.3784, 0.2383, 0.2981], ["O", "4e", 0.3824, 0.6122, 0.8073], ["O", "4e", 0.4766, 0.5942, 0.3802]], "relaxed_in": "r²SCAN+U (U = 2.4 eV on Ni)", "starting_structure": "a calculated one from the Materials Project"}, "values": {"infrared_active_lines": 63, "strongest_line_cm-1": 1048, "its_intensity_km_per_mol": 1646, "total_intensity_km_per_mol": 8141, "highest_polar_longitudinal_frequency_cm-1": 1248, "lines": [{"frequency_cm-1": 76, "symmetry": "Ag", "relative_intensity": null, "raman_active": true, "kinetic_energy": "O 54%, Ni 29%, P 17%"}, {"frequency_cm-1": 106, "symmetry": "Au (∥ b)", "relative_intensity": 0, "raman_active": false, "kinetic_energy": "O 58%, Ni 27%"}, {"frequency_cm-1": 111, "symmetry": "Ag", "relative_intensity": null, "raman_active": true, "kinetic_energy": "O 50%, Ni 37%"}, {"frequency_cm-1": 111, "symmetry": "Bg", "relative_intensity": null, "raman_active": true, "kinetic_energy": "Ni 54%, O 40%"}, {"frequency_cm-1": 116, "symmetry": "Bu (⊥ b)", "relative_intensity": 1, "raman_active": false, "kinetic_energy": "O 74%"}, {"frequency_cm-1": 124, "symmetry": "Bg", "relative_intensity": null, "raman_active": true, "kinetic_energy": "O 68%, P 17%"}, {"frequency_cm-1": 132, "symmetry": "Ag", "relative_intensity": null, "raman_active": true, "kinetic_energy": "Ni 51%, O 37%"}, {"frequency_cm-1": 133, "symmetry": "Au (∥ b)", "relative_intensity": 0, "raman_active": false, "kinetic_energy": "Ni 50%, O 46%"}, {"frequency_cm-1": 144, "symmetry": "Au (∥ b)", "relative_intensity": 0, "raman_active": false, "kinetic_energy": "O 51%, Ni 37%"}, {"frequency_cm-1": 146, "symmetry": "Bu (⊥ b)", "relative_intensity": 0, "raman_active": false, "kinetic_energy": "Ni 57%, O 36%"}, {"frequency_cm-1": 151, "symmetry": "Ag", "relative_intensity": null, "raman_active": true, "kinetic_energy": "O 72%, Ni 16%"}, {"frequency_cm-1": 154, "symmetry": "Bg", "relative_intensity": null, "raman_active": true, "kinetic_energy": "Ni 54%, O 30%, P 15%"}, {"frequency_cm-1": 157, "symmetry": "Ag", "relative_intensity": null, "raman_active": true, "kinetic_energy": "Ni 49%, O 44%"}, {"frequency_cm-1": 159, "symmetry": "Bu (⊥ b)", "relative_intensity": 0, "raman_active": false, "kinetic_energy": "Ni 78%, O 17%"}, {"frequency_cm-1": 164, "symmetry": "Bg", "relative_intensity": null, "raman_active": true, "kinetic_energy": "Ni 86%"}, {"frequency_cm-1": 166, "symmetry": "Au (∥ b)", "relative_intensity": 0, "raman_active": false, "kinetic_energy": "Ni 53%, O 31%, P 15%"}, {"frequency_cm-1": 167, "symmetry": "Ag", "relative_intensity": null, "raman_active": true, "kinetic_energy": "Ni 52%, O 38%"}, {"frequency_cm-1": 175, "symmetry": "Au (∥ b)", "relative_intensity": 0, "raman_active": false, "kinetic_energy": "Ni 61%, O 36%"}, {"frequency_cm-1": 177, "symmetry": "Bu (⊥ b)", "relative_intensity": 1, "raman_active": false, "kinetic_energy": "O 73%, Ni 18%"}, {"frequency_cm-1": 180, "symmetry": "Bg", "relative_intensity": null, "raman_active": true, "kinetic_energy": "Ni 74%, O 22%"}, {"frequency_cm-1": 183, "symmetry": "Bu (⊥ b)", "relative_intensity": 0, "raman_active": false, "kinetic_energy": "Ni 80%, O 18%"}, {"frequency_cm-1": 187, "symmetry": "Au (∥ b)", "relative_intensity": 3, "raman_active": false, "kinetic_energy": "Ni 54%, O 39%"}, {"frequency_cm-1": 190, "symmetry": "Ag", "relative_intensity": null, "raman_active": true, "kinetic_energy": "Ni 75%, O 17%"}, {"frequency_cm-1": 192, "symmetry": "Bg", "relative_intensity": null, "raman_active": true, "kinetic_energy": "Ni 83%"}, {"frequency_cm-1": 199, "symmetry": "Au (∥ b)", "relative_intensity": 0, "raman_active": false, "kinetic_energy": "Ni 46%, O 39%, P 15%"}, {"frequency_cm-1": 201, "symmetry": "Bg", "relative_intensity": null, "raman_active": true, "kinetic_energy": "O 73%, P 22%"}, {"frequency_cm-1": 207, "symmetry": "Bu (⊥ b)", "relative_intensity": 5, "raman_active": false, "kinetic_energy": "O 65%, Ni 25%"}, {"frequency_cm-1": 209, "symmetry": "Ag", "relative_intensity": null, "raman_active": true, "kinetic_energy": "Ni 56%, O 35%"}, {"frequency_cm-1": 212, "symmetry": "Ag", "relative_intensity": null, "raman_active": true, "kinetic_energy": "O 66%, Ni 21%"}, {"frequency_cm-1": 223, "symmetry": "Bg", "relative_intensity": null, "raman_active": true, "kinetic_energy": "O 68%, Ni 17%, P 15%"}, {"frequency_cm-1": 225, "symmetry": "Au (∥ b)", "relative_intensity": 4, "raman_active": false, "kinetic_energy": "O 56%, Ni 36%"}, {"frequency_cm-1": 229, "symmetry": "Au (∥ b)", "relative_intensity": 0, "raman_active": false, "kinetic_energy": "O 55%, Ni 37%"}, {"frequency_cm-1": 231, "symmetry": "Bg", "relative_intensity": null, "raman_active": true, "kinetic_energy": "O 50%, Ni 38%"}, {"frequency_cm-1": 236, "symmetry": "Bu (⊥ b)", "relative_intensity": 1, "raman_active": false, "kinetic_energy": "O 80%", "motion": "turns P₂O₇ groups"}, {"frequency_cm-1": 236, "symmetry": "Bg", "relative_intensity": null, "raman_active": true, "kinetic_energy": "O 65%, Ni 19%, P 17%"}, {"frequency_cm-1": 240, "symmetry": "Ag", "relative_intensity": null, "raman_active": true, "kinetic_energy": "O 47%, Ni 41%"}, {"frequency_cm-1": 243, "symmetry": "Bu (⊥ b)", "relative_intensity": 5, "raman_active": false, "kinetic_energy": "O 47%, Ni 42%"}, {"frequency_cm-1": 243, "symmetry": "Ag", "relative_intensity": null, "raman_active": true, "kinetic_energy": "O 62%, Ni 24%"}, {"frequency_cm-1": 249, "symmetry": "Bg", "relative_intensity": null, "raman_active": true, "kinetic_energy": "O 58%, Ni 32%"}, {"frequency_cm-1": 254, "symmetry": "Au (∥ b)", "relative_intensity": 0, "raman_active": false, "kinetic_energy": "O 52%, Ni 38%"}, {"frequency_cm-1": 258, "symmetry": "Bu (⊥ b)", "relative_intensity": 4, "raman_active": false, "kinetic_energy": "O 56%, Ni 31%"}, {"frequency_cm-1": 260, "symmetry": "Au (∥ b)", "relative_intensity": 0, "raman_active": false, "kinetic_energy": "O 76%, P 20%"}, {"frequency_cm-1": 270, "symmetry": "Bu (⊥ b)", "relative_intensity": 6, "raman_active": false, "kinetic_energy": "O 65%, Ni 29%"}, {"frequency_cm-1": 274, "symmetry": "Ag", "relative_intensity": null, "raman_active": true, "kinetic_energy": "Ni 50%, O 47%"}, {"frequency_cm-1": 280, "symmetry": "Bg", "relative_intensity": null, "raman_active": true, "kinetic_energy": "O 62%, Ni 33%"}, {"frequency_cm-1": 287, "symmetry": "Au (∥ b)", "relative_intensity": 0, "raman_active": false, "kinetic_energy": "O 57%, Ni 36%"}, {"frequency_cm-1": 292, "symmetry": "Bg", "relative_intensity": null, "raman_active": true, "kinetic_energy": "O 56%, Ni 35%"}, {"frequency_cm-1": 295, "symmetry": "Bu (⊥ b)", "relative_intensity": 7, "raman_active": false, "kinetic_energy": "Ni 67%, O 26%"}, {"frequency_cm-1": 300, "symmetry": "Ag", "relative_intensity": null, "raman_active": true, "kinetic_energy": "O 63%, Ni 30%"}, {"frequency_cm-1": 306, "symmetry": "Bu (⊥ b)", "relative_intensity": 6, "raman_active": false, "kinetic_energy": "O 54%, Ni 31%", "motion": "stretches Ni–O"}, {"frequency_cm-1": 309, "symmetry": "Ag", "relative_intensity": null, "raman_active": true, "kinetic_energy": "O 64%, P 19%, Ni 16%", "motion": "stretches Ni–O"}, {"frequency_cm-1": 313, "symmetry": "Bg", "relative_intensity": null, "raman_active": true, "kinetic_energy": "O 78%", "motion": "bends P₂O₇ groups"}, {"frequency_cm-1": 315, "symmetry": "Au (∥ b)", "relative_intensity": 0, "raman_active": false, "kinetic_energy": "O 67%, Ni 17%, P 16%"}, {"frequency_cm-1": 330, "symmetry": "Au (∥ b)", "relative_intensity": 5, "raman_active": false, "kinetic_energy": "O 68%, Ni 19%"}, {"frequency_cm-1": 340, "symmetry": "Ag", "relative_intensity": null, "raman_active": true, "kinetic_energy": "O 61%, Ni 27%", "motion": "stretches Ni–O"}, {"frequency_cm-1": 349, "symmetry": "Bg", "relative_intensity": null, "raman_active": true, "kinetic_energy": "O 83%", "motion": "bends P₂O₇ groups"}, {"frequency_cm-1": 355, "symmetry": "Au (∥ b)", "relative_intensity": 6, "raman_active": false, "kinetic_energy": "O 71%, Ni 19%", "motion": "bends P₂O₇ groups"}, {"frequency_cm-1": 356, "symmetry": "Bu (⊥ b)", "relative_intensity": 0, "raman_active": false, "kinetic_energy": "O 70%", "motion": "stretches Ni–O"}, {"frequency_cm-1": 360, "symmetry": "Bg", "relative_intensity": null, "raman_active": true, "kinetic_energy": "O 70%, Ni 17%", "motion": "stretches Ni–O"}, {"frequency_cm-1": 372, "symmetry": "Bu (⊥ b)", "relative_intensity": 0, "raman_active": false, "kinetic_energy": "O 87%", "motion": "bends P₂O₇ groups"}, {"frequency_cm-1": 375, "symmetry": "Ag", "relative_intensity": null, "raman_active": true, "kinetic_energy": "O 84%", "motion": "bends P₂O₇ groups"}, {"frequency_cm-1": 398, "symmetry": "Bg", "relative_intensity": null, "raman_active": true, "kinetic_energy": "O 87%", "motion": "bends P₂O₇ groups"}, {"frequency_cm-1": 411, "symmetry": "Au (∥ b)", "relative_intensity": 0, "raman_active": false, "kinetic_energy": "O 90%", "motion": "bends P₂O₇ groups"}, {"frequency_cm-1": 413, "symmetry": "Bu (⊥ b)", "relative_intensity": 3, "raman_active": false, "kinetic_energy": "O 85%", "motion": "bends P₂O₇ groups"}, {"frequency_cm-1": 419, "symmetry": "Bg", "relative_intensity": null, "raman_active": true, "kinetic_energy": "O 87%", "motion": "bends P₂O₇ groups"}, {"frequency_cm-1": 421, "symmetry": "Au (∥ b)", "relative_intensity": 2, "raman_active": false, "kinetic_energy": "O 88%", "motion": "bends P₂O₇ groups"}, {"frequency_cm-1": 425, "symmetry": "Ag", "relative_intensity": null, "raman_active": true, "kinetic_energy": "O 89%", "motion": "bends P₂O₇ groups"}, {"frequency_cm-1": 425, "symmetry": "Bu (⊥ b)", "relative_intensity": 1, "raman_active": false, "kinetic_energy": "O 95%", "motion": "bends P₂O₇ groups"}, {"frequency_cm-1": 426, "symmetry": "Ag", "relative_intensity": null, "raman_active": true, "kinetic_energy": "O 89%", "motion": "bends P₂O₇ groups"}, {"frequency_cm-1": 447, "symmetry": "Bg", "relative_intensity": null, "raman_active": true, "kinetic_energy": "O 83%", "motion": "bends P₂O₇ groups"}, {"frequency_cm-1": 449, "symmetry": "Au (∥ b)", "relative_intensity": 3, "raman_active": false, "kinetic_energy": "O 88%", "motion": "bends P₂O₇ groups"}, {"frequency_cm-1": 465, "symmetry": "Ag", "relative_intensity": null, "raman_active": true, "kinetic_energy": "O 86%", "motion": "bends P₂O₇ groups"}, {"frequency_cm-1": 467, "symmetry": "Bu (⊥ b)", "relative_intensity": 2, "raman_active": false, "kinetic_energy": "O 79%, P 18%", "motion": "bends P₂O₇ groups"}, {"frequency_cm-1": 492, "symmetry": "Ag", "relative_intensity": null, "raman_active": true, "kinetic_energy": "O 88%", "motion": "bends P₂O₇ groups"}, {"frequency_cm-1": 495, "symmetry": "Au (∥ b)", "relative_intensity": 0, "raman_active": false, "kinetic_energy": "O 70%, P 28%", "motion": "bends P₂O₇ groups"}, {"frequency_cm-1": 495, "symmetry": "Bu (⊥ b)", "relative_intensity": 0, "raman_active": false, "kinetic_energy": "O 86%", "motion": "bends P₂O₇ groups"}, {"frequency_cm-1": 500, "symmetry": "Bg", "relative_intensity": null, "raman_active": true, "kinetic_energy": "O 80%, P 16%", "motion": "bends P₂O₇ groups"}, {"frequency_cm-1": 515, "symmetry": "Bu (⊥ b)", "relative_intensity": 0, "raman_active": false, "kinetic_energy": "O 66%, P 34%", "motion": "bends P₂O₇ groups"}, {"frequency_cm-1": 522, "symmetry": "Ag", "relative_intensity": null, "raman_active": true, "kinetic_energy": "O 63%, P 35%", "motion": "bends P₂O₇ groups"}, {"frequency_cm-1": 524, "symmetry": "Bg", "relative_intensity": null, "raman_active": true, "kinetic_energy": "O 78%, P 21%", "motion": "bends P₂O₇ groups"}, {"frequency_cm-1": 529, "symmetry": "Ag", "relative_intensity": null, "raman_active": true, "kinetic_energy": "O 76%, P 23%", "motion": "bends P₂O₇ groups"}, {"frequency_cm-1": 534, "symmetry": "Bu (⊥ b)", "relative_intensity": 28, "raman_active": false, "kinetic_energy": "O 70%, P 26%", "motion": "bends P₂O₇ groups"}, {"frequency_cm-1": 546, "symmetry": "Au (∥ b)", "relative_intensity": 0, "raman_active": false, "kinetic_energy": "O 82%, P 16%", "motion": "bends P₂O₇ groups"}, {"frequency_cm-1": 556, "symmetry": "Au (∥ b)", "relative_intensity": 0, "raman_active": false, "kinetic_energy": "O 78%, P 20%", "motion": "bends P₂O₇ groups"}, {"frequency_cm-1": 558, "symmetry": "Bu (⊥ b)", "relative_intensity": 32, "raman_active": false, "kinetic_energy": "O 74%, P 25%", "motion": "bends P₂O₇ groups"}, {"frequency_cm-1": 561, "symmetry": "Ag", "relative_intensity": null, "raman_active": true, "kinetic_energy": "O 71%, P 26%", "motion": "bends P₂O₇ groups"}, {"frequency_cm-1": 562, "symmetry": "Bg", "relative_intensity": null, "raman_active": true, "kinetic_energy": "O 76%, P 22%", "motion": "bends P₂O₇ groups"}, {"frequency_cm-1": 566, "symmetry": "Au (∥ b)", "relative_intensity": 3, "raman_active": false, "kinetic_energy": "O 80%, P 18%", "motion": "bends P₂O₇ groups"}, {"frequency_cm-1": 573, "symmetry": "Bg", "relative_intensity": null, "raman_active": true, "kinetic_energy": "O 78%, P 20%", "motion": "bends P₂O₇ groups"}, {"frequency_cm-1": 575, "symmetry": "Bu (⊥ b)", "relative_intensity": 0, "raman_active": false, "kinetic_energy": "O 78%, P 21%", "motion": "bends P₂O₇ groups"}, {"frequency_cm-1": 579, "symmetry": "Ag", "relative_intensity": null, "raman_active": true, "kinetic_energy": "O 76%, P 22%", "motion": "bends P₂O₇ groups"}, {"frequency_cm-1": 585, "symmetry": "Au (∥ b)", "relative_intensity": 0, "raman_active": false, "kinetic_energy": "O 68%, P 30%", "motion": "bends P₂O₇ groups"}, {"frequency_cm-1": 593, "symmetry": "Bg", "relative_intensity": null, "raman_active": true, "kinetic_energy": "O 69%, P 29%", "motion": "bends P₂O₇ groups"}, {"frequency_cm-1": 601, "symmetry": "Au (∥ b)", "relative_intensity": 8, "raman_active": false, "kinetic_energy": "O 78%, P 21%", "motion": "bends P₂O₇ groups"}, {"frequency_cm-1": 605, "symmetry": "Ag", "relative_intensity": null, "raman_active": true, "kinetic_energy": "O 76%, P 22%", "motion": "bends P₂O₇ groups"}, {"frequency_cm-1": 610, "symmetry": "Bu (⊥ b)", "relative_intensity": 0, "raman_active": false, "kinetic_energy": "O 79%, P 18%", "motion": "bends P₂O₇ groups"}, {"frequency_cm-1": 624, "symmetry": "Bg", "relative_intensity": null, "raman_active": true, "kinetic_energy": "O 78%, P 18%", "motion": "bends P₂O₇ groups"}, {"frequency_cm-1": 732, "symmetry": "Au (∥ b)", "relative_intensity": 7, "raman_active": false, "kinetic_energy": "P 54%, O 45%", "motion": "stretches P–O symmetrically"}, {"frequency_cm-1": 738, "symmetry": "Ag", "relative_intensity": null, "raman_active": true, "kinetic_energy": "P 54%, O 46%", "motion": "stretches P–O symmetrically"}, {"frequency_cm-1": 740, "symmetry": "Bg", "relative_intensity": null, "raman_active": true, "kinetic_energy": "P 50%, O 49%", "motion": "stretches P–O symmetrically"}, {"frequency_cm-1": 749, "symmetry": "Bu (⊥ b)", "relative_intensity": 1, "raman_active": false, "kinetic_energy": "P 51%, O 48%", "motion": "stretches P–O symmetrically"}, {"frequency_cm-1": 942, "symmetry": "Bu (⊥ b)", "relative_intensity": 63, "raman_active": false, "kinetic_energy": "O 84%, P 16%", "motion": "stretches P–O"}, {"frequency_cm-1": 945, "symmetry": "Bg", "relative_intensity": null, "raman_active": true, "kinetic_energy": "O 82%, P 18%", "motion": "stretches P–O"}, {"frequency_cm-1": 953, "symmetry": "Au (∥ b)", "relative_intensity": 0, "raman_active": false, "kinetic_energy": "O 82%, P 18%", "motion": "stretches P–O"}, {"frequency_cm-1": 956, "symmetry": "Ag", "relative_intensity": null, "raman_active": true, "kinetic_energy": "O 84%, P 16%", "motion": "stretches P–O"}, {"frequency_cm-1": 1031, "symmetry": "Bu (⊥ b)", "relative_intensity": 14, "raman_active": false, "kinetic_energy": "O 82%, P 18%", "motion": "stretches P–O"}, {"frequency_cm-1": 1033, "symmetry": "Au (∥ b)", "relative_intensity": 2, "raman_active": false, "kinetic_energy": "O 78%, P 22%", "motion": "stretches P–O"}, {"frequency_cm-1": 1038, "symmetry": "Bg", "relative_intensity": null, "raman_active": true, "kinetic_energy": "O 77%, P 22%", "motion": "stretches P–O"}, {"frequency_cm-1": 1043, "symmetry": "Ag", "relative_intensity": null, "raman_active": true, "kinetic_energy": "O 80%, P 20%", "motion": "stretches P–O"}, {"frequency_cm-1": 1048, "symmetry": "Bu (⊥ b)", "relative_intensity": 100, "raman_active": false, "kinetic_energy": "O 59%, P 41%", "motion": "stretches P–O antisymmetrically"}, {"frequency_cm-1": 1052, "symmetry": "Au (∥ b)", "relative_intensity": 55, "raman_active": false, "kinetic_energy": "O 62%, P 38%", "motion": "stretches P–O antisymmetrically"}, {"frequency_cm-1": 1057, "symmetry": "Au (∥ b)", "relative_intensity": 3, "raman_active": false, "kinetic_energy": "O 62%, P 38%", "motion": "stretches P–O antisymmetrically"}, {"frequency_cm-1": 1058, "symmetry": "Ag", "relative_intensity": null, "raman_active": true, "kinetic_energy": "O 67%, P 33%", "motion": "stretches P–O antisymmetrically"}, {"frequency_cm-1": 1060, "symmetry": "Bu (⊥ b)", "relative_intensity": 31, "raman_active": false, "kinetic_energy": "O 80%, P 20%", "motion": "stretches P–O antisymmetrically"}, {"frequency_cm-1": 1062, "symmetry": "Ag", "relative_intensity": null, "raman_active": true, "kinetic_energy": "O 67%, P 33%", "motion": "stretches P–O"}, {"frequency_cm-1": 1065, "symmetry": "Bg", "relative_intensity": null, "raman_active": true, "kinetic_energy": "O 72%, P 28%", "motion": "stretches P–O antisymmetrically"}, {"frequency_cm-1": 1077, "symmetry": "Bg", "relative_intensity": null, "raman_active": true, "kinetic_energy": "O 81%, P 19%", "motion": "stretches P–O antisymmetrically"}, {"frequency_cm-1": 1077, "symmetry": "Ag", "relative_intensity": null, "raman_active": true, "kinetic_energy": "O 62%, P 38%", "motion": "stretches P–O antisymmetrically"}, {"frequency_cm-1": 1085, "symmetry": "Au (∥ b)", "relative_intensity": 8, "raman_active": false, "kinetic_energy": "O 85%", "motion": "stretches P–O antisymmetrically"}, {"frequency_cm-1": 1085, "symmetry": "Ag", "relative_intensity": null, "raman_active": true, "kinetic_energy": "O 78%, P 22%", "motion": "stretches P–O antisymmetrically"}, {"frequency_cm-1": 1086, "symmetry": "Bu (⊥ b)", "relative_intensity": 5, "raman_active": false, "kinetic_energy": "O 67%, P 33%", "motion": "stretches P–O antisymmetrically"}, {"frequency_cm-1": 1105, "symmetry": "Bu (⊥ b)", "relative_intensity": 3, "raman_active": false, "kinetic_energy": "O 63%, P 37%", "motion": "stretches P–O antisymmetrically"}, {"frequency_cm-1": 1106, "symmetry": "Bg", "relative_intensity": null, "raman_active": true, "kinetic_energy": "O 59%, P 41%", "motion": "stretches P–O antisymmetrically"}, {"frequency_cm-1": 1141, "symmetry": "Au (∥ b)", "relative_intensity": 1, "raman_active": false, "kinetic_energy": "O 59%, P 40%", "motion": "stretches P–O antisymmetrically"}, {"frequency_cm-1": 1152, "symmetry": "Bg", "relative_intensity": null, "raman_active": true, "kinetic_energy": "O 60%, P 40%", "motion": "stretches P–O antisymmetrically"}, {"frequency_cm-1": 1174, "symmetry": "Au (∥ b)", "relative_intensity": 45, "raman_active": false, "kinetic_energy": "O 62%, P 38%", "motion": "stretches P–O antisymmetrically"}, {"frequency_cm-1": 1179, "symmetry": "Ag", "relative_intensity": null, "raman_active": true, "kinetic_energy": "O 62%, P 38%", "motion": "stretches P–O antisymmetrically"}, {"frequency_cm-1": 1200, "symmetry": "Bu (⊥ b)", "relative_intensity": 14, "raman_active": false, "kinetic_energy": "O 61%, P 39%", "motion": "stretches P–O antisymmetrically"}, {"frequency_cm-1": 1231, "symmetry": "Bg", "relative_intensity": null, "raman_active": true, "kinetic_energy": "O 59%, P 41%", "motion": "stretches P–O antisymmetrically"}]}, "ground_state": {"method": "r²SCAN+U", "program": "dft", "energy_above_hull_meV_per_atom": 0, "magnetic_order": "ferrimagnetic", "kind_of_order_is_decided_in_this_method": false}, "notes_on_the_results": {"notes": ["The Born charges, as means over directions and each element's atoms, are 2.26 for Ni, 3.89 for P and −1.76 for O. A line's dipole needn't follow from the mean Born charges, since their principal values run from 1.73 to 2.53 for Ni and from −3.57 to −1.02 for O.", "The remaining notes are on the crystal's structure and ground state.", "The magnetic order is undecided, since the lowest states are too close to rank with confidence."]}, "run_times": {"this_property": ["r²SCAN+U finite-difference Γ-point phonons with their ground state (44 atoms, 24 k-points, spin-polarised): 2.1 h on 16 vCPUs (AMD EPYC).", "r²SCAN+U single point with Berry-phase polarisation, 265 runs (44 atoms, 36 k-points, spin-polarised): 35 s to 2.1 min each on 16 vCPUs, summing to 4.9 h.", "HSE06 single point (44 atoms, 6 k-points, spin-polarised): 89 s on 16 vCPUs (AMD EPYC).", "HSE06 DFPT permittivity and Born charges with their ground state (44 atoms, 6 k-points, further k-points of its own for the field's response, spin-polarised): 9.8 min on 32 vCPUs (AMD EPYC).", "Together these used 118 vCPU-hours."]}}